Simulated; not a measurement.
{"formula": "YCrBr6", "space_group": "C2", "property": "band gap", "method": {"name": "HSE06, without phonons or spin–orbit coupling", "program": "dft", "known_error": "In our tests on 44 magnetic insulators of 3d metals, HSE06 missed the measured gap, mostly an edge of absorption, by 0.7 eV on average, and was usually too wide."}, "notes": ["The least direct gap is taken within one spin.", "Excitations within a partly filled d shell can absorb light far below this gap.", "Coordinates of k are in the reciprocal axes of the conventional cell.", "The remaining notes are on the crystal's structure and ground state.", "r²SCAN+U+rVV10 can choose the wrong magnetic order, or give one to a crystal that really has none."], "caution": "The crystal's structure or ground state is in some doubt; see the notes after the results.", "values": {"band_gap_eV": 3.02, "gap_type": "indirect", "valence_top_at": "zone-boundary point k = (0, 1, 0)", "conduction_bottom_at": "zone-boundary point k = (0, 1, 0.5)", "least_direct_gap_eV": 3.24, "least_direct_gap_at": "zone-boundary point k = (0.5, 0.5, 0)", "sizes_of_the_largest_moments_within_atomic_spheres_μB": {"Cr": 2.93}}, "structure": {"cell": {"a": 6.716, "b": 11.621, "c": 6.613, "beta": 109.57}, "sites": [["Y", "2a", 0, 0, 0], ["Cr", "2a", 0, 0.3326, 0], ["Br", "4c", 0.2266, 0.3319, 0.763], ["Br", "4c", 0.2297, 0.1809, 0.2448], ["Br", "4c", 0.2309, 0.4848, 0.2418]], "relaxed_in": "r²SCAN+U+rVV10 (U = 1 eV on Cr)", "starting_structure": "a calculated one from the Open Quantum Materials Database"}, "ground_state": {"method": "r²SCAN+U+rVV10", "program": "dft", "energy_above_hull_meV_per_atom": 22, "band_gap_eV": 2.1, "magnetic_order": "ferromagnetic", "kind_of_order_is_decided_in_this_method": false}, "notes_on_the_results": {"notes": ["Both edges belong to the majority spin.", "The remaining notes are on the crystal's structure and ground state.", "The magnetic order is undecided, since the lowest states are too close to rank with confidence.", "The gap depends on the order: in r²SCAN+U+rVV10 and on the same k-points, another state, with opposed spins and no net moment, has a gap that is 0.20 eV wider."]}, "run_times": {"this_property": ["HSE06 single point with band energies (8 atoms, 30 k-points, bands at 7 k-points, spin-polarised): 17 s on 16 vCPUs (AMD EPYC)."]}}